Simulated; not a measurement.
{"formula": "BaAuAs2", "space_group": "Cmcm", "property": "orbital make-up of the electronic states", "method": {"name": "r²SCAN+rVV10, with Löwdin's projections of the states", "program": "our DFT code", "known_error": "In our tests on 61 crystals, our DFT code and VASP agreed within 0.05 eV on a centre and 1 point on a share nine times in ten, but another choice of orbitals often changes a share by 10 to 60% of itself, and typically moves a centre by 0.1 eV, or by 0.3 for an early metal's d and 0.7 for a metal's p."}, "notes": ["Our DFT code projects the states on free atoms' orbitals, made orthogonal by Löwdin's method, and our own script averages over energy, so counts and shares are approximate.", "A shell's centre is the mean energy of the middle 80% of its filled states, over all its element's atoms, and its marks are the means around their 10% and 90% points. Its count includes its share of the bonds, so a formally empty shell has one too.", "Energies are from the Fermi level, and states are counted down to −12 eV, or −17 for Ba 5p, As 4s and As 4p. A shell may have gaps between its marks, so its centre is a mean and needn't be a level. Weight in a distant band can pull a mark far out, and the centre too.", "Densities of states are of both spins, and are converged to about 5%, except beside narrow peaks and in dips. Those at the Fermi level are averaged over about 0.1 eV, so beside a steep edge they take in its tail.", "The rest of the states lies in shells that aren't named, such as most elements' outer s, or in no orbital, as between the atoms. Most metals' empty p shells aren't projected on, so their neighbours' counts and shares take in part of that weight.", "The empty d shell of Ba is projected on for the shares, and not for the counts.", "The d shell of Ba is wide enough to take in part of the neighbours' states, so its weight at the Fermi level can be too high.", "These states are calculated without spin–orbit coupling, which would split Au 5d and Ba 5p."], "values": {"filled_shells": {"Ba 5p": {"electrons_per_atom": 6.0, "centre_eV": -13.6, "lower_mark_eV": -14.0, "upper_mark_eV": -12.5}, "Au 5d": {"electrons_per_atom": 9.6, "centre_eV": -5.06, "lower_mark_eV": -6.1, "upper_mark_eV": -3.1}, "As 4s": {"electrons_per_atom": 1.8, "centre_eV": -10.84, "lower_mark_eV": -13.1, "upper_mark_eV": -4.8}, "As 4p": {"electrons_per_atom": 4.0, "centre_eV": -3.13, "lower_mark_eV": -7.1, "upper_mark_eV": -0.7}}, "states_at_the_fermi_level_per_eV_per_atom": 0.37, "mean_states_per_eV_per_atom_in_ranges_from_the_fermi_level": {"−1.5 to 0 eV": 0.43, "−0.3 to 0 eV": 0.43, "0 to 0.3 eV": 0.32, "0 to 1.5 eV": 0.31}, "shares_at_the_fermi_level_percent": {"As 4p": 66, "Au 5d": 12, "Ba 5d": 11, "As 4s": 5, "the rest": 6}, "states_at_the_fermi_level_per_eV_per_atom_of_its_element": {"Ba 5d": 0.17, "Au 5d": 0.18, "As 4s": 0.036, "As 4p": 0.48}}, "structure": {"cell": {"a": 4.79, "b": 17.317, "c": 4.766}, "sites": [["Ba", "4c", 0, 0.1052, 0.25], ["Au", "4c", 0, 0.3165, 0.25], ["As", "4c", 0, 0.4691, 0.25], ["As", "4c", 0, 0.75, 0.25]], "relaxed_in": "r²SCAN+rVV10", "starting_structure": "a calculated one from the Alexandria database"}, "ground_state": {"method": "r²SCAN+rVV10", "program": "our DFT code", "energy_above_hull_meV_per_atom": 48, "magnetic_order": "none"}, "notes_on_the_results": {"notes": ["Within 1.5 eV of the Fermi level the density of states, per eV and atom and averaged over about 0.1 eV, is highest (0.55) at −1.00 eV. Within 1.5 eV of the Fermi level it is lowest (0.23) at +0.80 eV.", "The remaining notes are on the crystal's structure and ground state.", "The crystal's relaxation began in space group P2_1/m with 8 atoms in the primitive cell, and ended within 0.03 Å of the higher symmetry of space group Cmcm."]}, "run_times": {"this_property": ["Our DFT code, r²SCAN+rVV10 single point with density of states, 2 runs (8 atoms, 256 k-points, 1,568-point k-mesh for the density of states): 34 to 37 s each on 16 vCPUs (AMD EPYC).", "Of these, the runs added for the analysis of the shells (methods run: r²SCAN+rVV10) used 9.9 vCPU-minutes.", "Of these, the runs added for the analysis of the Fermi level (methods run: r²SCAN+rVV10) used 9.1 vCPU-minutes.", "A calculation may also rest on runs that weren't added for it."]}}